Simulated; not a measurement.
{"material": "amorphous Ge₁₃Se₅₇S₃₀", "family": "infrared chalcogenide glasses", "design": {"base": "Se", "second": "S", "second_percent": 30, "third": "Ge", "third_percent": 13, "fourth": null, "fourth_percent": 0}, "nominal_atomic_percent": {"Ge": 13.0, "S": 30.0, "Se": 57.0}, "method": "One cell of this glass, which learned potentials quenched from the melt and DFT then relaxed. One cell's values scatter about the glass's. The melts were cooled under a load, which was chosen to bring six trial glasses near their measured densities. So fast a quench leaves more disorder than a real glass has, and the composition may really crystallise or unmix. VASP then calculated the cells in r²SCAN+rVV10 at one k-point, without spin. A cell counts as relaxed if no force is over 0.15 eV/Å. A learned potential proposes how the ions follow a strain or a field, and directions in which it slides are pinned. That can leave one cell's modulus a fifth too high. The moduli are Voigt's averages, an upper bound. Neighbours are counted within 0.4 Å of the sum of their covalent radii but not across four-membered rings, and their means are over the atoms. The mean bond length averages each kind of bond's median. The formation energy is from the elements' crystals and molecules, whose runs had their own cutoff and k-meshes, with no correction. The electrons' responses are plain r²SCAN's. The spectrum is of independent electrons on a finer mesh, with the empty bands raised by HSE06's shift. Tauc's line is fitted where α is 100,000 to 400,000 per cm. The index is at 1550 nm, from that spectrum alone. The index leaves out the defects' absorption, below the Tauc gap or under 0.25 eV in r²SCAN. A nearly gapless cell's index can be a fifth from the others'.", "check_against_measurements": {"summary": "Against measurements on chalcogenide films and glasses, this method's mean error, and its root-mean-square error in a change, were: density 3% low and 4% (32 cases, and 1 with no value); Young's modulus 14% low and 20% (32 cases); index 7% high and 11% (18 cases); dielectric constant κ 4% high and 24% (8 cases, and 2 with no value); Tauc gap 22% low and 29% (27 cases). Over amorphous materials of all sorts, they were 1% high and 2% for 50 bond lengths, and 1% high and 13% for 53 coordination numbers. Between like materials the Tauc gap did no better than predicting no change. There were too few cases to judge dielectric constant κ. No formation energy or thermal conductivity was compared.", "properties": {"density": {"bar": "met", "least_change_taken_as_resolved": "10%"}, "Young's modulus": {"bar": "missed, with an error in a change of 20%, against a bar of 13% and 44% for predicting no change", "least_change_taken_as_resolved": "22%"}, "refractive index": {"bar": "missed, with an error in a change of 11%, against a bar of 3.5% and 22% for predicting no change", "least_change_taken_as_resolved": "13%"}, "mean bond length": {"bar": "missed, with an error in a change of 2.7% among films, against a bar of 2% and 22% for predicting no change", "least_change_taken_as_resolved": "4%"}, "mean coordination number": {"bar": "missed, with an error in a change of 13% (15% among films), against a bar of 10% and 69% for predicting no change", "least_change_taken_as_resolved": "17%"}}, "failed": {"Tauc gap, between like materials": "an error in a change of 29%, against a bar of 9% and 24% for predicting no change"}}, "atoms_in_the_cell": {"Ge": 13, "S": 30, "Se": 57}, "density_g_per_cm3": 3.543, "youngs_modulus_gpa": 11.283, "mean_coordination": 2.26, "mean_bond_length_angstrom": 2.293, "formation_energy_ev_per_atom": -0.03, "static_dielectric_constant": 6.875, "refractive_index": 2.35, "tauc_gap_ev": 1.918, "bulk_modulus_gpa": 8.405, "shear_modulus_gpa": 4.42, "electronic_dielectric_constant": 5.629, "hse06_gap_between_levels_at_gamma_ev": 2.196, "failures": [], "structure_from_the_learned_potential": {"cubic_cell_side_angstrom": 14.338, "positions_angstrom": {"Ge": [[11.085, 1.527, 3.158], [0.516, 13.342, 9.856], [7.703, 6.929, 3.923], [9.732, 4.625, 2.56], [1.676, 0.498, 12.59], [5.487, 3.64, 5.905], [0.597, 8.456, 7.388], [1.383, 7.155, 10.623], [0.441, 7.339, 4.541], [10.772, 13.164, 4.54], [3.581, 9.732, 8.971], [1.142, 5.865, 13.698], [6.91, 0.361, 5.608]], "S": [[2.313, 4.435, 12.413], [2.081, 14.029, 8.386], [0.006, 10.604, 2.955], [5.794, 6.88, 5.145], [12.415, 10.912, 2.442], [6.213, 2.136, 4.457], [1.269, 7.878, 12.732], [12.059, 13.393, 14.209], [6.416, 1.688, 12.68], [5.241, 0.156, 12.085], [2.024, 7.239, 6.167], [4.7, 5.278, 4.522], [7.552, 5.154, 2.576], [4.959, 7.973, 1.746], [3.36, 7.617, 9.739], [0.27, 3.902, 7.169], [10.326, 7.353, 9.834], [9.645, 14.176, 2.871], [7.165, 4.462, 7.134], [1.589, 1.753, 3.226], [5.841, 5.592, 11.883], [3.863, 11.756, 4.77], [8.755, 10.039, 1.682], [14.224, 0.588, 11.265], [3.832, 13.881, 1.7], [9.789, 2.266, 11.232], [2.263, 5.717, 1.266], [11.787, 8.294, 0.04], [10.115, 3.208, 4.246], [9.445, 5.759, 9.009]], "Se": [[5.455, 13.802, 7.261], [7.537, 9.29, 3.343], [7.979, 5.084, 12.506], [11.019, 4.248, 8.533], [10.49, 8.876, 8.154], [4.837, 9.181, 7.023], [2.914, 0.034, 3.668], [3.462, 1.015, 11.085], [0.674, 0.242, 6.774], [3.806, 2.81, 7.359], [6.706, 11.126, 10.408], [8.027, 6.696, 14.129], [4.102, 10.017, 1.488], [5.565, 2.394, 0.267], [4.194, 6.5, 0.372], [10.399, 0.152, 10.964], [7.184, 9.056, 7.57], [7.453, 10.233, 14.227], [1.166, 2.135, 14.227], [11.14, 10.073, 13.339], [12.055, 2.386, 1.187], [13.008, 12.718, 8.532], [11.526, 3.514, 10.71], [9.712, 6.626, 5.182], [5.252, 4.424, 10.182], [12.095, 6.755, 12.726], [1.601, 10.559, 7.938], [8.983, 0.988, 6.629], [10.009, 3.477, 0.531], [10.031, 10.812, 9.376], [13.161, 8.503, 5.832], [5.431, 1.502, 8.437], [7.054, 8.883, 9.889], [0.27, 0.873, 1.683], [4.317, 11.279, 10.642], [11.116, 10.843, 4.262], [8.395, 8.663, 12.797], [13.199, 5.207, 14.037], [7.097, 12.921, 4.044], [10.867, 6.665, 3.128], [13.133, 4.398, 5.555], [12.014, 11.483, 10.361], [13.843, 7.665, 9.319], [13.821, 1.999, 7.852], [5.941, 11.393, 5.469], [1.15, 4.788, 10.574], [10.156, 13.614, 13.154], [1.396, 11.537, 11.209], [13.059, 11.518, 13.531], [5.841, 0.401, 1.499], [12.64, 0.313, 4.472], [0.569, 8.498, 2.436], [5.892, 5.793, 8.324], [1.908, 12.557, 13.299], [3.137, 10.028, 3.671], [9.788, 13.149, 6.714], [0.13, 5.091, 3.8]]}}, "structure_relaxed_by_dft": {"cubic_cell_side_angstrom": 14.428, "positions_angstrom": {"Ge": [[11.213, 1.594, 3.096], [0.488, 13.424, 9.92], [7.794, 6.898, 3.898], [9.853, 4.663, 2.514], [1.706, 0.527, 12.638], [5.614, 3.657, 6.063], [0.615, 8.504, 7.399], [1.388, 7.128, 10.626], [0.383, 7.448, 4.531], [10.853, 13.329, 4.501], [3.579, 9.782, 9.033], [1.032, 5.908, 13.749], [6.983, 0.315, 5.731]], "S": [[2.283, 4.462, 12.549], [2.045, 14.072, 8.414], [14.342, 10.693, 2.912], [5.914, 6.899, 5.188], [12.392, 10.907, 2.407], [6.283, 2.122, 4.599], [1.205, 7.89, 12.724], [12.187, 13.461, 14.333], [6.444, 1.652, 12.758], [5.246, 0.153, 12.143], [2.017, 7.326, 6.11], [4.806, 5.279, 4.667], [7.636, 5.088, 2.593], [4.891, 7.956, 1.837], [3.364, 7.639, 9.738], [0.359, 3.91, 7.341], [10.483, 7.45, 9.85], [9.66, 14.397, 2.913], [7.285, 4.487, 7.306], [1.584, 1.683, 3.192], [5.792, 5.467, 12.072], [3.99, 11.86, 4.747], [8.752, 10.117, 1.668], [14.351, 0.642, 11.3], [3.92, 13.957, 1.709], [10.008, 2.359, 11.454], [2.07, 5.832, 1.299], [11.888, 8.409, 0.031], [10.387, 3.329, 4.233], [9.557, 5.804, 9.19]], "Se": [[5.501, 13.817, 7.351], [7.501, 9.226, 3.246], [7.956, 5.036, 12.667], [11.07, 4.251, 8.64], [10.561, 8.905, 8.106], [4.826, 9.242, 7.085], [2.971, 0.011, 3.645], [3.483, 1.039, 11.124], [0.632, 0.195, 6.806], [3.938, 2.8, 7.521], [6.731, 11.127, 10.466], [8.099, 6.7, 14.231], [4.111, 10.03, 1.51], [5.636, 2.398, 0.271], [4.077, 6.513, 0.475], [10.423, 0.193, 11.152], [7.18, 9.053, 7.636], [7.507, 10.207, 14.272], [1.163, 2.127, 14.31], [11.21, 10.182, 13.407], [12.138, 2.387, 1.064], [12.994, 12.894, 8.621], [11.751, 3.52, 10.764], [9.873, 6.766, 5.081], [5.281, 4.385, 10.286], [12.099, 6.892, 12.787], [1.569, 10.606, 8.048], [9.04, 0.979, 6.768], [10.077, 3.481, 0.483], [10.042, 10.853, 9.297], [13.282, 8.722, 5.829], [5.572, 1.437, 8.535], [7.076, 8.875, 9.956], [0.274, 0.809, 1.652], [4.322, 11.308, 10.705], [11.091, 10.986, 4.218], [8.514, 8.627, 12.858], [13.166, 5.265, 14.043], [7.234, 12.989, 4.118], [10.856, 6.812, 2.923], [13.263, 4.81, 6.03], [11.981, 11.549, 10.373], [13.947, 7.564, 9.267], [13.89, 1.972, 7.849], [6.055, 11.442, 5.487], [1.226, 4.752, 10.634], [10.252, 13.749, 13.327], [1.401, 11.639, 11.281], [13.125, 11.656, 13.46], [5.905, 0.482, 1.585], [12.776, 0.311, 4.358], [0.562, 8.602, 2.423], [5.996, 5.818, 8.492], [1.871, 12.697, 13.383], [3.122, 10.191, 3.671], [9.975, 13.278, 6.726], [14.281, 5.186, 3.965]]}}, "run_times": ["melt and quench on a learned NEP in LAMMPS, and an anneal on PET-MAD-S 1.6, 6 runs (100 atoms): 943 to 1,078 s each on 4 vCPUs (AMD EPYC).", "r²SCAN+rVV10 relaxation in VASP, 6 runs (100 atoms): 916 to 2,872 s each on 16 vCPUs (AMD EPYC, Intel Xeon).", "r²SCAN response to a field in VASP, 4 runs (100 atoms): 2,133 to 2,995 s each on 16 vCPUs (AMD EPYC, Intel Xeon).", "r²SCAN+rVV10 force constants in VASP, 4 runs (100 atoms): 514 to 1,040 s each on 16 vCPUs (AMD EPYC, Intel Xeon).", "r²SCAN+rVV10 elastic constants in VASP, 6 runs (100 atoms): 970 to 1,637 s each on 16 vCPUs (AMD EPYC, Intel Xeon).", "HSE06 levels in VASP, 4 runs (100 atoms): 155 to 253 s each on 16 vCPUs (AMD EPYC, Intel Xeon).", "r²SCAN optical spectrum in VASP, 4 runs (100 atoms): 461 to 1,306 s each on 16 vCPUs (AMD EPYC, Intel Xeon)."]}